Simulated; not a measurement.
{"formula": "BN", "space_group": "P6_3/mmc", "property": "point defect", "of": {"defect": "interstitial Ta"}, "method": {"name": "r²SCAN+rVV10 supercell at one k-point, searched from several starting structures in PBEsol, corrected for its size, and set against HSE06's band edges, with the energies of the states that are stable or nearly so from a larger supercell of 200 atoms", "program": "VASP 6.6.1, with our DFT code for the band edges and the permittivity, and pydefect 0.10.1 for the correction", "known_error": "Twenty-nine levels of Ti to Cu, nearly all in tetrahedral semiconductors, were 0.2 eV from measured ones on average, but both in gaps of over 3.5 eV were 0.8 too high; formation energies were 0.5 eV off for Schottky and Frenkel pairs, nearly all in halides, and a like calculation of neutral oxygen vacancies was 0.8 eV off; those tests had no larger supercell and no 4d or 5d guest."}, "notes": ["Charges from +5 to −1 were calculated, in a supercell of 96 atoms whose images lie 9.9 Å apart. There, at one mean-value k-point, away from Γ, VASP relaxed 16 defect structures with PBEsol, and then, with r²SCAN+rVV10, the best at each charge that the defect held. A relaxation stops, often at its first step in the second functional, once it is predicted to gain under 4 meV more in the first or 8 meV in the second, and that gain is counted. One that runs out of steps may have up to 50 meV left. The size correction (after Kumagai and Oba) uses a static permittivity of 3.2 to 6.3 by axis.", "Where Ta has a partly filled d or f shell, its levels are less sure, since r²SCAN misplaces such a shell.", "N₂ is taken as no richer than at 1000 K and 1 bar, and all else is at 0 K.", "Spin–orbit coupling is left out, though it is strong in the 5d shell of Ta, so any level or spin that involves that shell is less sure.", "The remaining notes are on the crystal's structure and ground state.", "The gap in r²SCAN+rVV10 is typically 20 to 30% too narrow, by our tests."], "caution": "Some of these results are doubtful; see the notes after them.", "values": {"host_band_gap_eV": 5.52, "stable_charges": [2, 1, 0, -1], "transition_levels": [{"charges": "+2/+1", "above_valence_band_eV": 1.99, "below_conduction_band_eV": 3.53}, {"charges": "+1/0", "above_valence_band_eV": 2.98, "below_conduction_band_eV": 2.54}, {"charges": "0/-1", "above_valence_band_eV": 4.54, "below_conduction_band_eV": 0.98}], "formation_energy_with_fermi_level_at_valence_band_top_eV": {"+3": 2.37, "+2": 1.94, "+1": 3.92, "0": 6.91, "-1": 11.44}, "formation_energy_with_fermi_level_in_mid_gap_eV": 6.68, "growth_for_these_energies": {"favours_the_defect": "most", "chemical_potentials_from_elements_at_0_K_eV": {"Ta": -0.92}, "in_equilibrium_with": ["solid TaB from the Materials Project", "solid TaN from the Materials Project"]}, "unpaired_electrons": {"+2": 3, "+1": 2, "0": 1, "-1": 0}, "capture_of_a_carrier": {"charge_before": 0, "captures": "hole", "zero_phonon_line_eV": 2.98, "relaxation_energy_eV": 0.49, "mean_phonon_energy_meV": 104, "huang_rhys_factor": 4.7, "classical_barrier_to_nonradiative_capture_eV": 3.16, "emission_peak_if_radiative_eV": 2.49, "emission_width_at_300_K_eV": 0.54}}, "structure": {"cell": {"a": 2.501, "c": 6.526}, "sites": [["B", "2c", "1/3", "2/3", 0.25], ["N", "2d", "1/3", "2/3", 0.75]], "relaxed_in": "r²SCAN+rVV10", "starting_structure": "a measured one from the Crystallography Open Database"}, "ground_state": {"method": "r²SCAN+rVV10", "program": "our DFT code", "energy_above_hull_meV_per_atom": 0, "magnetic_order": "none"}, "notes_on_the_results": {"notes": ["Aligned by the mean electrostatic potential, HSE06's valence-band top lies 0.54 eV below r²SCAN+rVV10's, and its conduction-band bottom 0.23 eV above r²SCAN+rVV10's, whose gap is 4.76 eV with the supercell's settings. Unless it is said below, a deep level stays put while those edges move, so its depth changes by that edge's shift.", "With r²SCAN+rVV10, VASP also relaxed the states that are stable or nearly so in a larger supercell, of 200 atoms whose images lie 12.5 Å apart, and corrected them likewise. That changed their energies by −0.05 eV at +2, −0.05 eV at +1, −0.09 eV at 0 and −0.10 eV at −1. The results include those changes, while the structures, the relaxation that follows a capture and any other state's energy are the first cell's. Counting from the valence-band top, the first cell alone gave (+2/+1) at 1.99 eV; (+1/0) at 3.02 eV; (0/−1) at 4.55 eV.", "At a charge of +2, with three unpaired electrons and 83% of the atoms' spin on one Ta, it has 6 N at 2.34 Å and 6 B at 2.46 Å. At a charge of +1, with two unpaired electrons and 83% of the atoms' spin on one Ta, it has 6 B at 2.33 to 2.45 Å and 6 N at 2.35 Å. At a charge of 0, with one unpaired electron and 85% of the atoms' spin on one Ta, it has 6 B at 2.33 Å and 6 N at 2.33 Å. At a charge of −1, it has 6 B at 2.34 Å and 6 N at 2.39 Å.", "From its element at 0 K, whatever else that would form, it costs 0.92 eV less.", "At a charge of 0 the defect can capture a hole from the valence-band top, which frees 2.98 eV. The atoms then move, by 1.1 amu^½ Å in mass-weighted distance, and give 0.49 eV to phonons, so the emission peaks at 2.49 eV. Of that relaxation, 0.13 eV is the correction for the cell's size, mostly for the ions' polarisation beyond it. The motion and its forces are only those within the cell. By the forces that set off that motion, the phonons' mean energy is 104 meV, and so the Huang–Rhys factor is 4.7. That makes the band 0.53 eV wide at half its height in the cold, and 0.54 eV at 300 K. The two states' parabolas cross 3.2 eV up, which is the classical barrier to capture without light. Any error in HSE06's gap passes into these energies. Stiff modes rule the phonons' mean energy, so the Huang–Rhys factor is a lower bound. This isn't the light of a transition within Ta's own d or f shells, which wasn't calculated. In our tests in GaN, this method's emission peaks were 0.15 to 0.9 eV too low.", "With the Fermi level at the valence-band top, the formation energy is 5.93 eV at a charge of +5 and 3.62 eV at +4. By these runs those charges are never stable, and in a larger cell the defect may not keep them.", "The size correction reaches 4.1 eV in the first supercell, so the energy at a charge of +3 and +2 is less sure. Each charge's spin was chosen at a k-point that splits degenerate levels, and in PBEsol unless another came close there, so a higher one may be the true one. Only its likeliest places were calculated, so a lower one may have been missed. Only the nearest neighbours are listed, so longer bonds may be left out. HSE06 often makes so wide a gap too narrow, by a few tenths of an eV or, in the widest, by over 2 eV, so levels may lie further from one edge or both than is given, and one just inside the true gap may be missed. The edges' error also passes into the formation energies of charged states, and of those with a shallow or localised carrier.", "The functionals r²SCAN+rVV10 and HSE06 agree that this defect can turn positive (a donor level) or negative (an acceptor level), and that it is stable at a charge of +2, +1, 0 and −1. A level counts here however deep it is, and needn't dope the crystal. Of the levels that can be compared, (0/−1) differs most: r²SCAN+rVV10 and HSE06 put it 82% and 84% of the way up their gaps, and differ by 2% of the gap. These results aren't independent: the hybrid starts from r²SCAN+rVV10's structures and spins and tries no other charge, and r²SCAN+rVV10 takes HSE06's band edges. The defect wasn't calculated in DD-RSH-CAM.", "Across a series of dopants between the atoms in this crystal, r²SCAN+rVV10, HSE06 and DD-RSH-CAM agree on the trend of the levels that all three give as values. Among 7 dopants, 41 pairs of those levels have the same charges and lie at least 5% of the gap apart in some functional, and all three put 41 of these pairs in the same order. That leaves out any level that one of them doesn't settle, on which they may agree less. On whether a dopant can turn positive, negative, both or neither anywhere in the gap, they agree for 7 of the 7 whose stable charges all three give."]}, "run_times": {"this_property": ["Our DFT code, r²SCAN single point, 2 runs (4 atoms): 3 s (324 k-points) and 7 s (1,350 k-points) on 4 vCPUs.", "Our DFT code, r²SCAN single point with band energies, 4 runs (4 atoms): from 2 s (720 k-points, bands at 4 k-points) to 4 s (324 k-points, bands at 140 k-points) on 4 vCPUs, summing to 12 s.", "Our DFT code, HSE06 single point with band energies (4 atoms, 192 k-points, bands at 6 k-points): 12 s on 16 vCPUs (AMD EPYC).", "Our DFT code, r²SCAN DFPT Γ-point phonons, permittivity and Born charges with their ground state (4 atoms, 324 k-points, further k-points of its own for the field's response): 8 s on 4 vCPUs (Intel Xeon 6975P-C).", "pydefect, finite-size charge corrections, 26 runs: 2 to 4 s each on 4 vCPUs (AMD EPYC), summing to 79 s.", "Its runs, timed or not, include those on the perfect crystal, and any on an element, but not those behind its hull of competing phases."]}}